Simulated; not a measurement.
{"series": "Permittivity and gap: perovskite BaTiO₃ with 1 M for Ti and 1 Nb for Ti in 8 formula units, in the lowest arrangement found, stress-free", "what_changes": "M", "about": "These values are gathered from the members' own records, and the series may have further members that aren't given here. A pair of members is compared in the methods that have both. The methods disagree on it if two put it in opposite orders, each by more than any stated margin, and it's otherwise too close to tell if one is within that margin. Signs are counted likewise. A percentage is null where the mean size is within the margin. Agreement between methods doesn't show that they're right.", "quantities": [{"quantity": "1000 over the mean static permittivity", "methods_and_checks": ["DFT in VASP at 0 K, in small ordered cells, from structures that the learned potential PET-MAD proposed. Each functional has its own relaxations. A ferroelectric cell's permittivity is that of one frozen domain. So a dopant or strain that makes it more polar can lower it here, and yet raise it at room temperature, by bringing the Curie point nearer. No such permittivity has a check against measurements. Of the checks against measurements that bear on such cells, r²SCAN+rVV10 passed 2 and missed 3, as the members' records say. It missed the check of changes with doping and alloying. A doped cell is one arrangement in one shape of cell, either of which can decide the sign of a change."], "members": [{"member": "Al", "note": "As the cell repeats, its added Nb and Al atoms form endless rows of sites under 4 Å apart. By formal charges, its ions' shifts give a polarisation in µC/cm² of 14.5 in r²SCAN+rVV10, 14 in PBEsol and 10 in the LDA. Its own record lists a doubt.", "r²SCAN+rVV10": 14.8, "PBEsol": 13.9, "LDA": 10.6}, {"member": "Ga", "note": "As the cell repeats, its added Nb and Ga atoms form endless rows of sites under 4 Å apart. By formal charges, its ions' shifts give a polarisation in µC/cm² of 16 in r²SCAN+rVV10, 15.6 in PBEsol and 11.6 in the LDA. Its own record lists a doubt.", "r²SCAN+rVV10": 15.4, "PBEsol": 14.4, "LDA": 11.3}, {"member": "In", "note": "As the cell repeats, its added Nb and In atoms form endless rows of sites under 4 Å apart. By formal charges, its ions' shifts give a polarisation in µC/cm² of 20.4 in r²SCAN+rVV10, 20.6 in PBEsol and 17 in the LDA. Its own record lists a doubt.", "r²SCAN+rVV10": 19.5, "PBEsol": 17.4, "LDA": 14.0}, {"member": "Sc", "note": "As the cell repeats, its added Nb and Sc atoms form endless rows of sites under 4 Å apart. By formal charges, its ions' shifts give a polarisation in µC/cm² of 19.3 in r²SCAN+rVV10, 19.2 in PBEsol and 15.9 in the LDA. Its own record lists a doubt.", "r²SCAN+rVV10": 16.8, "PBEsol": 15.2, "LDA": 13.0}, {"member": "Y", "note": "As the cell repeats, its added Nb and Y atoms form endless rows of sites under 4 Å apart. By formal charges, its ions' shifts give a polarisation in µC/cm² of 25.1 in r²SCAN+rVV10, 25.8 in PBEsol and 23.3 in the LDA. Its own record lists a doubt.", "r²SCAN+rVV10": 27.0, "PBEsol": 24.0, "LDA": 18.1}], "agreement": {"margin": 0.4, "all methods": {"on_each_member's_sign": {"agree": 5, "disagree": 0}, "on_each_pair's_order": {"agree": 10, "disagree": 0}}, "PBEsol against r²SCAN+rVV10": {"on_each_member's_sign": {"agree": 5, "disagree": 0}, "on_each_pair's_order": {"agree": 10, "disagree": 0}, "mean_difference": -1.72, "mean_absolute_difference_as_percent_of_the_mean_size": 9.2, "mean_absolute_difference_in_changes_between_members_as_percent_of_their_mean_size": 18.6}, "LDA against r²SCAN+rVV10": {"on_each_member's_sign": {"agree": 5, "disagree": 0}, "on_each_pair's_order": {"agree": 10, "disagree": 0}, "mean_difference": -5.3, "mean_absolute_difference_as_percent_of_the_mean_size": 28.3, "mean_absolute_difference_in_changes_between_members_as_percent_of_their_mean_size": 40.7}}}, {"quantity": "the permittivity between fields of ±1 MV/cm along the most polarisable axis", "methods_and_checks": ["DFT in VASP at 0 K, in small ordered cells, from structures that the learned potential PET-MAD proposed. Each functional has its own relaxations. Of the checks against measurements that bear on such cells, r²SCAN+rVV10 passed none and missed 1, as the members' records say. A doped cell is one arrangement in one shape of cell, either of which can decide the sign of a change."], "members": [{"member": "Al", "note": "As the cell repeats, its added Nb and Al atoms form endless rows of sites under 4 Å apart. The field switches it in every functional. Its own record lists a doubt.", "r²SCAN+rVV10": 121.0, "PBEsol": 122.0, "LDA": 168.0}, {"member": "Ga", "note": "As the cell repeats, its added Nb and Ga atoms form endless rows of sites under 4 Å apart. The field switches it in every functional. Its own record lists a doubt.", "r²SCAN+rVV10": 123.0, "PBEsol": 128.0, "LDA": 171.0}, {"member": "In", "note": "As the cell repeats, its added Nb and In atoms form endless rows of sites under 4 Å apart. The field switches it in PBEsol and the LDA. Its own record lists a doubt.", "r²SCAN+rVV10": 86.5, "PBEsol": 147.0, "LDA": 192.0}, {"member": "Sc", "note": "As the cell repeats, its added Nb and Sc atoms form endless rows of sites under 4 Å apart. The field switches it in every functional. Its own record lists a doubt.", "r²SCAN+rVV10": 141.0, "PBEsol": 146.0, "LDA": 189.0}, {"member": "Y", "note": "As the cell repeats, its added Nb and Y atoms form endless rows of sites under 4 Å apart. The field switches it in every functional. Its own record lists a doubt.", "r²SCAN+rVV10": 97.8, "PBEsol": 103.0, "LDA": 165.0}], "agreement": {"margin": 4.2, "all methods": {"on_each_member's_sign": {"agree": 5, "disagree": 0}, "on_each_pair's_order": {"agree": 4, "disagree": 3, "too_close_to_tell": 3}}, "PBEsol against r²SCAN+rVV10": {"on_each_member's_sign": {"agree": 5, "disagree": 0}, "on_each_pair's_order": {"agree": 5, "disagree": 3, "too_close_to_tell": 2}, "mean_difference": 15.3, "mean_absolute_difference_as_percent_of_the_mean_size": 13.5, "mean_absolute_difference_in_changes_between_members_as_percent_of_their_mean_size": 88.8}, "LDA against r²SCAN+rVV10": {"on_each_member's_sign": {"agree": 5, "disagree": 0}, "on_each_pair's_order": {"agree": 4, "disagree": 3, "too_close_to_tell": 3}, "mean_difference": 63.1, "mean_absolute_difference_as_percent_of_the_mean_size": 55.5, "mean_absolute_difference_in_changes_between_members_as_percent_of_their_mean_size": 101.5}}}, {"quantity": "the gap, in eV", "methods_and_checks": ["DFT in VASP at 0 K, in small ordered cells, from structures that the learned potential PET-MAD proposed. Each functional has its own relaxations, but for the hybrids and any G₀W₀, which are on the r²SCAN+rVV10 structures. Of the checks against measurements that bear on such cells, HSE06 passed 1 and missed none, as the members' records say. A doped cell is one arrangement in one shape of cell, either of which can decide the sign of a change."], "members": [{"member": "Al", "note": "As the cell repeats, its added Nb and Al atoms form endless rows of sites under 4 Å apart. Its own record lists a doubt.", "r²SCAN+rVV10": 2.24, "PBEsol": 1.88, "LDA": 1.79, "HSE06": 3.31, "dielectric-dependent hybrid": 3.37}, {"member": "Ga", "note": "As the cell repeats, its added Nb and Ga atoms form endless rows of sites under 4 Å apart. Its own record lists a doubt.", "r²SCAN+rVV10": 2.33, "PBEsol": 1.95, "LDA": 1.85, "HSE06": 3.41, "dielectric-dependent hybrid": 3.47}, {"member": "In", "note": "As the cell repeats, its added Nb and In atoms form endless rows of sites under 4 Å apart. Its own record lists a doubt.", "r²SCAN+rVV10": 2.46, "PBEsol": 2.07, "LDA": 1.92, "HSE06": 3.56, "dielectric-dependent hybrid": 3.69}, {"member": "Sc", "note": "As the cell repeats, its added Nb and Sc atoms form endless rows of sites under 4 Å apart. Its own record lists a doubt.", "r²SCAN+rVV10": 2.38, "PBEsol": 1.99, "LDA": 1.85, "HSE06": 3.46, "dielectric-dependent hybrid": 3.54}, {"member": "Y", "note": "As the cell repeats, its added Nb and Y atoms form endless rows of sites under 4 Å apart. Its own record lists a doubt.", "r²SCAN+rVV10": 2.56, "PBEsol": 2.15, "LDA": 1.97, "HSE06": 3.66, "dielectric-dependent hybrid": 3.83}], "agreement": {"margin": 0.02, "all methods": {"on_each_member's_sign": {"agree": 5, "disagree": 0}, "on_each_pair's_order": {"agree": 9, "disagree": 0, "too_close_to_tell": 1}}, "PBEsol against r²SCAN+rVV10": {"on_each_member's_sign": {"agree": 5, "disagree": 0}, "on_each_pair's_order": {"agree": 10, "disagree": 0}, "mean_difference": -0.386, "mean_absolute_difference_as_percent_of_the_mean_size": 16.1, "mean_absolute_difference_in_changes_between_members_as_percent_of_their_mean_size": 14.3}, "LDA against r²SCAN+rVV10": {"on_each_member's_sign": {"agree": 5, "disagree": 0}, "on_each_pair's_order": {"agree": 9, "disagree": 0, "too_close_to_tell": 1}, "mean_difference": -0.518, "mean_absolute_difference_as_percent_of_the_mean_size": 21.6, "mean_absolute_difference_in_changes_between_members_as_percent_of_their_mean_size": 44.2}, "HSE06 against r²SCAN+rVV10": {"on_each_member's_sign": {"agree": 5, "disagree": 0}, "on_each_pair's_order": {"agree": 10, "disagree": 0}, "mean_difference": 1.09, "mean_absolute_difference_as_percent_of_the_mean_size": 45.4, "mean_absolute_difference_in_changes_between_members_as_percent_of_their_mean_size": 10.4}, "dielectric-dependent hybrid against r²SCAN+rVV10": {"on_each_member's_sign": {"agree": 5, "disagree": 0}, "on_each_pair's_order": {"agree": 10, "disagree": 0}, "mean_difference": 1.19, "mean_absolute_difference_as_percent_of_the_mean_size": 49.5, "mean_absolute_difference_in_changes_between_members_as_percent_of_their_mean_size": 48.1}}}]}